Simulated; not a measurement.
{"formula": "Zr2Pt9Zn", "space_group": "P4/mmm", "property": "Bader charges", "method": {"name": "r²SCAN, with Bader's analysis of the density", "program": "our DFT code", "known_error": "In our tests on over 100 crystals, our DFT code's and VASP's mean charges of an element differed by 0.01 e in the median, and by about 0.3 e at most, in perchlorates, where our DFT code's match a calculation with all the electrons."}, "notes": ["Sites are numbered by element in the order of the structure's list, and are given only where an element's atoms differ by 0.05 e or more.", "A Bader charge is not an oxidation state: in a salt it's usually smaller, and in an alloy it also counts how the atoms share the space.", "Our own script averages the atoms' charges, and gives any maximum of the density on a bond between two like atoms of a non-metal or metalloid to those atoms.", "Electrons between the atoms, as in an electride, count as an atom's unless the density has a maximum there.", "The values leave out spin–orbit coupling."], "values": {"mean_charges_e": {"Zr": 1.95, "Pt": -0.52, "Zn": 0.76}, "charges_of_unlike_sites_e": {"Pt1": -0.29, "Pt2": -0.62, "Pt3": -0.63, "Pt4": -0.47}, "mean_basin_volumes_Å3": {"Zr": 11.3, "Pt": 17.4, "Zn": 10.2}}, "structure": {"cell": {"a": 3.992, "c": 11.869}, "sites": [["Zr", "2g", 0, 0, 0.3258], ["Pt", "1c", 0.5, 0.5, 0], ["Pt", "2e", 0, 0.5, 0.5], ["Pt", "2h", 0.5, 0.5, 0.3308], ["Pt", "4i", 0, 0.5, 0.1615], ["Zn", "1a", 0, 0, 0]], "relaxed_in": "r²SCAN", "starting_structure": "a calculated one from the Alexandria database"}, "ground_state": {"method": "r²SCAN", "program": "our DFT code", "energy_above_hull_meV_per_atom": 0, "magnetic_order": "none"}, "run_times": {"this_property": ["Our DFT code, r²SCAN single point with Bader charges (12 atoms, 486 k-points): 35 s on 4 vCPUs (AMD EPYC)."]}}